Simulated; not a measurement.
{"formula": "NdP5O14", "space_group": "P2_1/c", "property": "electric field gradients and quadrupole couplings", "method": {"name": "r²SCAN", "program": "our DFT code", "known_error": "In our tests on 74 crystals, 83 quadrupole couplings of various elements lay typically 10% from the measured ones, and within 25% four times in five, though small ones can be far off."}, "notes": ["The gradients are for atoms at rest. Vzz is the tensor's principal value of largest size. A coupling is the size of eQVzz/h, for the isotope's tabulated quadrupole moment Q (Stone, IAEA, INDC(NDS)-0833, 2021). A site's number counts its element's sites in the structure's order.", "Any hyperfine field from the 4f moments of Nd is left out.", "The remaining notes are on the crystal's structure and ground state.", "Nd is calculated as trivalent, with its 4f electrons held in the core, so their moment and levels are left out. Its PAW file is pslibrary's, regenerated with an added f projector that was set by agreement with VASP.", "The gap in r²SCAN is usually too narrow, but the 4f levels that are left out, above all Pr's and Tb's, can really lie inside a wide gap, and make the real one narrower still."], "caution": "Some of these results are doubtful; see the notes after them.", "structure": {"cell": {"a": 8.795, "b": 9.036, "c": 13.058, "beta": 90.65}, "sites": [["Nd", "4e", 0.223, 0.1907, 0.0015], ["P", "4e", 0.0101, 0.5075, 0.7047], ["P", "4e", 0.1858, 0.7462, 0.4998], ["P", "4e", 0.2525, 0.5477, 0.1647], ["P", "4e", 0.2757, 0.5519, 0.8369], ["P", "4e", 0.492, 0.0028, 0.8253], ["O", "4e", 0.0329, 0.6858, 0.9928], ["O", "4e", 0.0835, 0.1189, 0.8494], ["O", "4e", 0.0875, 0.1148, 0.1516], ["O", "4e", 0.0877, 0.5678, 0.2057], ["O", "4e", 0.1324, 0.5999, 0.7721], ["O", "4e", 0.2099, 0.5847, 0.4984], ["O", "4e", 0.2678, 0.0951, 0.3836], ["O", "4e", 0.2749, 0.6927, 0.1009], ["O", "4e", 0.2807, 0.0902, 0.6089], ["O", "4e", 0.2957, 0.684, 0.9133], ["O", "4e", 0.3605, 0.5795, 0.2578], ["O", "4e", 0.4141, 0.5816, 0.7658], ["O", "4e", 0.4169, 0.1153, 0.1261], ["O", "4e", 0.423, 0.123, 0.8854]], "relaxed_in": "r²SCAN", "starting_structure": "a measured one from the Crystallography Open Database"}, "values": {"sites": {"Nd": {"Vzz_1e21_V_per_m2": null}, "P1": {"Vzz_1e21_V_per_m2": -8.81, "asymmetry": 0.5}, "P2": {"Vzz_1e21_V_per_m2": -8.93, "asymmetry": 0.47}, "P3": {"Vzz_1e21_V_per_m2": -5.12, "asymmetry": 0.2}, "P4": {"Vzz_1e21_V_per_m2": -5.19, "asymmetry": 0.23}, "P5": {"Vzz_1e21_V_per_m2": -9.41, "asymmetry": 0.59}, "O1": {"Vzz_1e21_V_per_m2": 8.4, "asymmetry": 0.17, "Vzz_axis": "towards a neighbouring P", "isotope": "17O", "quadrupole_coupling_size_MHz": 5.2, "highest_NQR_line_MHz": 1.55}, "O2": {"Vzz_1e21_V_per_m2": 8.52, "asymmetry": 0.09, "Vzz_axis": "towards a neighbouring P", "isotope": "17O", "quadrupole_coupling_size_MHz": 5.28, "highest_NQR_line_MHz": 1.58}, "O3": {"Vzz_1e21_V_per_m2": 8.5, "asymmetry": 0.03, "Vzz_axis": "towards a neighbouring P", "isotope": "17O", "quadrupole_coupling_size_MHz": 5.26, "highest_NQR_line_MHz": 1.58}, "O4": {"Vzz_1e21_V_per_m2": 13.9, "asymmetry": 0.33, "Vzz_axis": "at 21° to its shortest bond (to P)", "isotope": "17O", "quadrupole_coupling_size_MHz": 8.58, "highest_NQR_line_MHz": 2.52}, "O5": {"Vzz_1e21_V_per_m2": 13.5, "asymmetry": 0.36, "Vzz_axis": "at 22° to its shortest bond (to P)", "isotope": "17O", "quadrupole_coupling_size_MHz": 8.38, "highest_NQR_line_MHz": 2.45}, "O6": {"Vzz_1e21_V_per_m2": 8.89, "asymmetry": 0.08, "Vzz_axis": "towards a neighbouring P", "isotope": "17O", "quadrupole_coupling_size_MHz": 5.5, "highest_NQR_line_MHz": 1.65}, "O7": {"Vzz_1e21_V_per_m2": 8.36, "asymmetry": 0.02, "Vzz_axis": "towards a neighbouring P", "isotope": "17O", "quadrupole_coupling_size_MHz": 5.17, "highest_NQR_line_MHz": 1.55}, "O8": {"Vzz_1e21_V_per_m2": 13.5, "asymmetry": 0.4, "Vzz_axis": "at 23° to its shortest bond (to P)", "isotope": "17O", "quadrupole_coupling_size_MHz": 8.36, "highest_NQR_line_MHz": 2.43}, "O9": {"Vzz_1e21_V_per_m2": 8.33, "asymmetry": 0.02, "Vzz_axis": "towards a neighbouring P", "isotope": "17O", "quadrupole_coupling_size_MHz": 5.16, "highest_NQR_line_MHz": 1.55}, "O10": {"Vzz_1e21_V_per_m2": 13.8, "asymmetry": 0.35, "Vzz_axis": "at 23° to its shortest bond (to P)", "isotope": "17O", "quadrupole_coupling_size_MHz": 8.53, "highest_NQR_line_MHz": 2.5}, "O11": {"Vzz_1e21_V_per_m2": 14.4, "asymmetry": 0.25, "Vzz_axis": "at 19° to its shortest bond (to P)", "isotope": "17O", "quadrupole_coupling_size_MHz": 8.91, "highest_NQR_line_MHz": 2.64}, "O12": {"Vzz_1e21_V_per_m2": 14.5, "asymmetry": 0.23, "Vzz_axis": "at 19° to its shortest bond (to P)", "isotope": "17O", "quadrupole_coupling_size_MHz": 8.97, "highest_NQR_line_MHz": 2.66}, "O13": {"Vzz_1e21_V_per_m2": 8.75, "asymmetry": 0.16, "Vzz_axis": "towards a neighbouring P", "isotope": "17O", "quadrupole_coupling_size_MHz": 5.42, "highest_NQR_line_MHz": 1.62}, "O14": {"Vzz_1e21_V_per_m2": 8.76, "asymmetry": 0.18, "Vzz_axis": "towards a neighbouring P", "isotope": "17O", "quadrupole_coupling_size_MHz": 5.42, "highest_NQR_line_MHz": 1.62}}}, "ground_state": {"method": "r²SCAN", "program": "our DFT code", "energy_above_hull_meV_per_atom": 0, "magnetic_order_without_4f_moments": "none"}, "notes_on_the_results": {"notes": ["In 10²¹ V/m², Vzz comes out as +9.12 (asymmetry 0.94) at Nd. That isn't given as a value, since the 4f electrons are frozen as a round shell, which leaves out their own gradient.", "By Löwdin's projections, O11's p orbital along the axis of Vzz holds 1.47 electrons, and the two across it 1.81 each on average; O12's p orbital along the axis of Vzz holds 1.47 electrons, and the two across it 1.81 each on average; O4's p orbital along the axis of Vzz holds 1.48 electrons, and the two across it 1.81 each on average. These counts move charge from anions to cations, so they compare only between sites with like neighbours, and to about 0.03 electron. In our tests such counts followed large changes of a gradient, but not always those of about 10%.", "Where the asymmetry is near 1, Vzz's sign and axis say little."]}, "run_times": {"this_property": ["Our DFT code, r²SCAN single point with electric field gradients (80 atoms, 36 k-points): 39 s on 16 vCPUs (AMD EPYC).", "Our DFT code, r²SCAN single point (80 atoms, 36 k-points): 59 s on 16 vCPUs (AMD EPYC).", "Together these used 26 vCPU-minutes."]}}